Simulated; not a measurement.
{"formula": "CsLiPuS3", "space_group": "P2_1/m", "property": "band gap", "method": {"name": "HSE06, without phonons or spin–orbit coupling", "program": "dft", "known_error": "We have no test on such magnets, and in our tests on four magnetic dioxides of actinides HSE06 missed the measured gap by 0.3 eV on average."}, "notes": ["The least direct gap is taken within one spin.", "Spin–orbit coupling, which is left out, splits a partly filled f shell, and may change this gap markedly.", "Coordinates of k are in the reciprocal axes of the conventional cell.", "The remaining notes are on the crystal's structure and ground state.", "A partly filled 5f shell has several states in r²SCAN, and a calculation can end in one that is up to 0.1 eV per atom above the lowest, with another gap and another ranking of the magnetic orders.", "r²SCAN puts the filled 5f levels of plutonium too high and the empty ones too low, so the real gap may be much wider than r²SCAN's.", "r²SCAN+rVV10 can choose the wrong magnetic order, or give one to a crystal that really has none."], "caution": "The crystal's structure or ground state is in some doubt; see the notes after the results.", "structure": {"cell": {"a": 9.031, "b": 4.129, "c": 9.545, "beta": 110.07}, "sites": [["Cs", "2e", 0.2201, 0.25, 0.2638], ["Li", "2e", 0.0781, 0.25, 0.5976], ["Pu", "2e", 0.6807, 0.25, 0.1516], ["S", "2e", 0.1344, 0.25, 0.8652], ["S", "2e", 0.5211, 0.25, 0.8506], ["S", "2e", 0.8023, 0.25, 0.4413]], "relaxed_in": "r²SCAN+rVV10", "starting_structure": "a calculated one from the Alexandria database"}, "values": {"band_gap_eV": 1.77, "gap_type": "indirect", "valence_top_at": "Γ", "conduction_bottom_at": "zone-boundary point k = (0, 0.5, 0)", "least_direct_gap_eV": 1.8, "least_direct_gap_at": "Γ", "band_gap_with_spin_orbit_eV": null}, "ground_state": {"method": "r²SCAN+rVV10", "program": "dft", "energy_above_hull_meV_per_atom": 6, "band_gap_eV": 0.59, "band_gap_with_spin_orbit_eV": 0.55, "magnetic_order": "ferromagnetic", "kind_of_order_is_decided_in_this_method": false}, "notes_on_the_results": {"notes": ["Both edges belong to the majority spin.", "HSE06 with spin–orbit coupling isn't set up here for magnets. The change that the coupling makes in r²SCAN+rVV10 would leave a gap of 1.73 eV, but what it does to this partly filled shell there needn't hold in HSE06.", "The remaining notes are on the crystal's structure and ground state.", "The ground state's moments on plutonium are the spins alone, without the orbital moments that spin–orbit coupling brings. The real moments on plutonium, and their order, may be quite different, or they may vanish.", "The magnetic order is undecided, since the lowest states are too close to rank with confidence.", "A run with spin–orbit coupling can settle in several states, so it was started both afresh and from the saved density of a run without the coupling. The start from the density gives the values with the coupling, since it ended 30 meV per Pu atom below the fresh start, which had a gap of 0.57 eV. These starts can't rule out a still lower state. Each run that read the density was on the DFT code, and its time includes a repeat of the run that saved it."]}, "run_times": {"this_property": ["HSE06 single point with band energies, 2 runs (12 atoms, 30 k-points, bands at 9 k-points, spin-polarised): 9.9 to 11 min each on 16 vCPUs (AMD EPYC).", "PBEsol+U single point, 2 runs (12 atoms, 12 k-points, spin-polarised): 10 to 20 s each on 4 vCPUs (AMD EPYC).", "PBEsol+U search for the lowest filling of the orbitals (12 atoms, 12 k-points, spin-polarised, light settings): 51 s on 4 vCPUs (AMD EPYC).", "Together these used 5.7 vCPU-hours."]}}